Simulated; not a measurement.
{"formula": "MgHgS2", "space_group": "P3m1", "property": "point defect", "of": {"defect": "Hg on S's site", "site": ["S", "1a", 0, 0, 0.6309]}, "method": {"name": "r²SCAN supercell at one k-point, searched from several starting structures in PBEsol, corrected for its size, and set against HSE06's band edges", "program": "VASP 6.6.1, with our DFT code for the band edges and the permittivity, and pydefect 0.10.1 for the correction"}, "notes": ["Only the nearest neighbours are listed, so longer bonds may be left out."], "caution": "Some of these results are doubtful; see the notes after them.", "values": {"host_band_gap_eV": 1.73, "stable_charges": [2, 0], "transition_levels": [{"charges": "+2/0", "above_valence_band_eV": 1.35, "below_conduction_band_eV": 0.38}], "formation_energy_with_fermi_level_at_valence_band_top_eV": {"+2": -1.07, "+1": 0.51, "0": 1.63, "-1": 3.81, "-2": 6.06}, "formation_energy_with_fermi_level_in_mid_gap_eV": 0.65, "growth_for_these_energies": {"favours_the_defect": "most", "chemical_potentials_from_elements_at_0_K_eV": {"Hg": 0.0, "S": -0.48}, "in_equilibrium_with": ["the phases into which the crystal would decompose, in its place", "elemental Hg", "solid HgS from the Materials Project"]}, "opposite_growth": {"chemical_potentials_from_elements_at_0_K_eV": {"Hg": -0.48, "S": 0.0}, "in_equilibrium_with": ["the phases into which the crystal would decompose, in its place", "elemental S", "solid HgS from the Materials Project"], "adds_to_formation_energy_eV": 0.96}, "capture_of_a_carrier": {"charge_before": 0, "captures": "hole", "zero_phonon_line_eV": 1.12, "relaxation_energy_eV": 0.48, "mean_phonon_energy_meV": 19, "huang_rhys_factor": null, "classical_barrier_to_nonradiative_capture_eV": 0.22, "emission_peak_if_radiative_eV": 0.64, "emission_width_at_300_K_eV": 0.38}}, "structure": {"cell": {"a": 4.108, "c": 6.66}, "sites": [["Mg", "1a", 0, 0, 0], ["Hg", "1b", "1/3", "2/3", 0.4892], ["S", "1a", 0, 0, 0.6309], ["S", "1b", "1/3", "2/3", 0.105]], "relaxed_in": "r²SCAN", "starting_structure": "a calculated one from the Open Quantum Materials Database"}, "ground_state": {"method": "r²SCAN", "program": "our DFT code", "energy_above_hull_meV_per_atom": 40, "magnetic_order": "none"}, "notes_on_the_results": {"notes": ["Charges from +2 to −4 were calculated, in a supercell of 48 atoms whose images lie 10.6 Å apart. There, at one mean-value k-point, away from Γ, VASP relaxed 22 defect structures with PBEsol, and then, with r²SCAN, the best at each charge that the defect held. A relaxation stops, often at its first step in the second functional, once it is predicted to gain under 4 meV more in the first or 8 meV in the second, and that gain is counted. One that runs out of steps may have up to 50 meV left. The size correction (after Kumagai and Oba) uses a static permittivity of 10.0 to 12.1 by axis. Of two sites it is on the one that is lowest at a charge of −4, by 2.41 eV in PBEsol. Its other charges were started only there, and on another site its levels may differ.", "Aligned by the mean electrostatic potential, HSE06's valence-band top lies 0.37 eV below r²SCAN's, and its conduction-band bottom 0.20 eV above r²SCAN's, whose gap is 1.16 eV with the supercell's settings. These values leave out spin–orbit coupling, which narrows the ground state's gap by 0.03 eV. Unless it is said below, a deep level stays put while those edges move, so its depth changes by that edge's shift.", "The level (+2/0) takes more than one electron at once (negative U), and there the charge +1 lies 0.23 eV higher. No negative state was found to be stable in the gap (though the crossing (0/−1) lies only 0.45 eV inside the conduction band).", "At a charge of 0, it has 3 Hg at 2.93 to 3.42 Å, 3 Mg at 3.07 to 3.57 Å and 4 S at 3.17 to 3.32 Å, where S had 1 Mg at 2.46 Å and 3 Hg at 2.55 Å, and lies 1.5 Å off the site, and one Mg atom has moved 1.4 Å away from the defect's site. At a charge of +2, it has 3 Hg at 3.06 to 3.09 Å, 1 Mg at 3.43 Å and 2 S at 3.72 Å, where S had 1 Mg at 2.46 Å and 3 Hg at 2.55 Å, and lies 0.4 Å off the site, and one Mg atom has moved 1.3 Å away from the defect's site.", "These energies put the crystal 40 meV per atom above its competing phases of other formulas, so it is taken as level with them, which narrows the chemical potentials' range or fixes them.", "At a charge of 0 the defect can capture a hole from the valence-band top, which frees 1.12 eV. The atoms then move, by 11.6 amu^½ Å in mass-weighted distance, and give 0.48 eV to phonons, so the emission peaks at 0.64 eV. Of that relaxation, 0.13 eV is the correction for the cell's size, mostly for the ions' polarisation beyond it. The motion and its forces are only those within the cell. By the forces that set off that motion, the phonons' mean energy is 19 meV, and so the Huang–Rhys factor is 26. That makes the band 0.22 eV wide at half its height in the cold, and 0.38 eV at 300 K. The two states' parabolas cross 0.22 eV up, which is the classical barrier to capture without light. Any error in HSE06's gap passes into these energies. This capture is at the level (+1/0), 1.12 eV above the valence-band top and 0.61 eV below the conduction-band bottom. That isn't among the levels above, since the state at a charge of +1 misses being stable by 0.23 eV where it comes nearest. In that state, with one unpaired electron and 40% of the atoms' spin on two Hg, it has 3 Hg at 2.90 to 3.02 Å, 3 S at 3.04 to 3.52 Å and 1 Mg at 3.13 Å, where S had 1 Mg at 2.46 Å and 3 Hg at 2.55 Å, and lies 1.1 Å off the site, and one Mg atom has moved 1.5 Å away from the defect's site. Stiff modes rule the phonons' mean energy, and far softer ones the atoms' motion, so that Huang–Rhys factor can't be trusted. In our tests in GaN, this method's emission peaks were 0.15 to 0.9 eV too low.", "At a charge of −4 at least one starting structure didn't settle, or rearranged the whole cell, and is left out.", "These numbers aren't settled, and are only for information. With the Fermi level at the valence-band top, the formation energy came out at 12.19 eV at a charge of −4.", "With the Fermi level at the valence-band top, the formation energy is 9.28 eV at a charge of −3. By these runs that charge is never stable, and in a larger cell the defect may not keep it.", "With the Fermi level less than 0.54 eV above the valence-band top its energy is below zero, so it would form until it had pushed the Fermi level back.", "The remaining notes are on the crystal's structure and ground state.", "Another structure of this formula, one from Alexandria in space group Pna2_1, lies 5 meV per atom below the crystal.", "Without spin–orbit coupling, a narrow gap in r²SCAN of a compound of Sb, Te, Hg or Tl can be too wide as well as too narrow."], "on_the_method": {"known_error": "This sort of defect wasn't checked systematically, but donors' levels deeper than 0.1 eV were 0.4 eV from measured ones on average, and anion vacancies' 0.6 eV; formation energies were 0.5 eV off for Schottky and Frenkel pairs, nearly all in halides, and a like calculation of neutral oxygen vacancies was 0.8 eV off."}}, "run_times": {"this_property": ["Our DFT code, r²SCAN single point (4 atoms, 144 k-points): 5 s on 4 vCPUs (Intel Xeon).", "Our DFT code, HSE06 single point (4 atoms, 196 k-points): 22 s on 16 vCPUs (Intel Xeon).", "Our DFT code, r²SCAN single point with band energies (4 atoms, 240 k-points, bands at 4 k-points): 5 s on 4 vCPUs (Intel Xeon).", "Our DFT code, r²SCAN DFPT Γ-point phonons, permittivity and Born charges with their ground state (4 atoms, 288 k-points, 1,125-point k-mesh for the density and further k-points of its own for the field's response): 25 s on 16 vCPUs (AMD EPYC).", "pydefect, finite-size charge corrections, 29 runs: 2 to 4 s each on 4 vCPUs, summing to 65 s.", "Its runs, timed or not, include those on the perfect crystal, and any on an element, but not those behind its hull of competing phases."]}}